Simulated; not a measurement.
{"series": "The ions of TiF3X, in the gas", "what_changes": "the ligand X", "about": "These values are gathered from the members' own records, and the series may have further members that aren't given here. A pair of members is compared in the methods that have both. The methods disagree on it if two put it in opposite orders, each by more than any stated margin, and it's otherwise too close to tell if one is within that margin. Signs are counted likewise. A percentage is null where the mean size is within the margin. Agreement between methods doesn't show that they're right.", "quantities": [{"quantity": "the vertical ionisation energy, in eV", "methods_and_checks": ["Single points in PySCF, in a triple-zeta basis with diffuse functions (quadruple zeta for CCSD(T)), on ωB97X-D3(BJ) structures, with a shared spin–orbit shift and, unless the value is vertical, zero-point energy. A member may never have been made. The check that follows covers only the members that are marked as within it. On 24 measured vertical ionisation energies of transition metals' compounds (d⁰ and d¹⁰ halides and oxides, metallocenes and two carbonyls), ωB97M-V is off by a mean of 0.22 eV (2.3%), which passes the limit of 5% that was set beforehand, as do its trends."], "members": [{"member": "TiCpF3 (X = Cp)", "ωB97M-V": 9.95, "PBE0-D3(BJ)": 9.9, "r²SCAN-D4": 9.74, "B2GP-PLYP-D3(BJ)": 9.99}, {"member": "Ti(MeCp)F3 (X = MeCp, methylcyclopentadienyl)", "ωB97M-V": 9.57, "PBE0-D3(BJ)": 9.5, "r²SCAN-D4": 9.34, "B2GP-PLYP-D3(BJ)": 9.62}, {"member": "TiHF3 (X = H)", "ωB97M-V": 12.6, "PBE0-D3(BJ)": 12.29, "r²SCAN-D4": 12.09, "B2GP-PLYP-D3(BJ)": 12.28, "CCSD(T)": 12.42}, {"member": "TiMeF3 (X = Me)", "ωB97M-V": 11.28, "PBE0-D3(BJ)": 11.14, "r²SCAN-D4": 10.91, "B2GP-PLYP-D3(BJ)": 11.15, "CCSD(T)": 11.25}, {"member": "TiF4 (X = F)", "note": "It's within the check.", "ωB97M-V": 15.35, "PBE0-D3(BJ)": 14.92, "r²SCAN-D4": 14.33, "B2GP-PLYP-D3(BJ)": 15.38, "CCSD(T)": 15.54}, {"member": "TiF3Cl (X = Cl)", "note": "It's within the check.", "ωB97M-V": 12.71, "PBE0-D3(BJ)": 12.66, "r²SCAN-D4": 12.56, "B2GP-PLYP-D3(BJ)": 12.66, "CCSD(T)": 12.71}, {"member": "TiF3(NH2) (X = NH2, amido)", "ωB97M-V": 10.9, "PBE0-D3(BJ)": 10.8, "r²SCAN-D4": 10.65, "B2GP-PLYP-D3(BJ)": 10.86, "CCSD(T)": 10.94}, {"member": "TiF3(NMe2) (X = NMe2, dimethylamido)", "ωB97M-V": 9.44, "PBE0-D3(BJ)": 9.33, "r²SCAN-D4": 9.18, "B2GP-PLYP-D3(BJ)": 9.53, "CCSD(T)": 9.62}, {"member": "TiF3(OH) (X = OH, hydroxo)", "ωB97M-V": 13.12, "PBE0-D3(BJ)": 12.95, "r²SCAN-D4": 12.72, "B2GP-PLYP-D3(BJ)": 13.13, "CCSD(T)": 13.19}], "agreement": {"margin": 0.05, "all methods": {"on_each_member's_sign": {"agree": 9, "disagree": 0}, "on_each_pair's_order": {"agree": 36, "disagree": 0}}, "PBE0-D3(BJ) against ωB97M-V": {"on_each_member's_sign": {"agree": 9, "disagree": 0}, "on_each_pair's_order": {"agree": 36, "disagree": 0}, "mean_difference": -0.159, "mean_absolute_difference_as_percent_of_the_mean_size": 1.4, "mean_absolute_difference_in_changes_between_members_as_percent_of_their_mean_size": 6.1}, "r²SCAN-D4 against ωB97M-V": {"on_each_member's_sign": {"agree": 9, "disagree": 0}, "on_each_pair's_order": {"agree": 36, "disagree": 0}, "mean_difference": -0.378, "mean_absolute_difference_as_percent_of_the_mean_size": 3.2, "mean_absolute_difference_in_changes_between_members_as_percent_of_their_mean_size": 11.7}, "B2GP-PLYP-D3(BJ) against ωB97M-V": {"on_each_member's_sign": {"agree": 9, "disagree": 0}, "on_each_pair's_order": {"agree": 36, "disagree": 0}, "mean_difference": -0.0356, "mean_absolute_difference_as_percent_of_the_mean_size": 0.7, "mean_absolute_difference_in_changes_between_members_as_percent_of_their_mean_size": 5.9}, "CCSD(T) against ωB97M-V": {"on_each_member's_sign": {"agree": 7, "disagree": 0}, "on_each_pair's_order": {"agree": 21, "disagree": 0}, "mean_difference": 0.0386, "mean_absolute_difference_as_percent_of_the_mean_size": 0.8, "mean_absolute_difference_in_changes_between_members_as_percent_of_their_mean_size": 6.8}}}, {"quantity": "the adiabatic ionisation energy, in eV", "methods_and_checks": ["Single points in PySCF, in a triple-zeta basis with diffuse functions (quadruple zeta for CCSD(T)), on ωB97X-D3(BJ) structures, with a shared spin–orbit shift and, unless the value is vertical, zero-point energy. A member may never have been made. Each ion has the lowest form that any start reached. Other isomers weren't searched for, and may lie lower. The check that follows covers only the members that are marked as within it. On 23 measured adiabatic ionisation energies of transition metals' compounds (small oxides, carbonyls, Cp compounds and three monofluorides), ωB97M-V is off by a mean of 0.22 eV (2.9%), which passes the limit of 5% that was set beforehand, as do its trends."], "members": [{"member": "TiCpF3 (X = Cp)", "ωB97M-V": 9.38, "PBE0-D3(BJ)": 9.34, "r²SCAN-D4": 9.21, "B2GP-PLYP-D3(BJ)": 9.45}, {"member": "Ti(MeCp)F3 (X = MeCp, methylcyclopentadienyl)", "ωB97M-V": 9.01, "PBE0-D3(BJ)": 8.94, "r²SCAN-D4": 8.81, "B2GP-PLYP-D3(BJ)": 9.09}, {"member": "TiHF3 (X = H)", "note": "TiHF3⁺ has 1 stretched or broken Ti–H bond (2.90 Å) and 1 new F–H contact at a bonding distance (0.94 Å). So this value isn't comparable with an intact ion's.", "ωB97M-V": 9.36, "PBE0-D3(BJ)": 9.41, "r²SCAN-D4": 9.78, "B2GP-PLYP-D3(BJ)": 9.45, "CCSD(T)": 9.53}, {"member": "TiMeF3 (X = Me)", "ωB97M-V": 10.31, "PBE0-D3(BJ)": 10.19, "r²SCAN-D4": 10.02, "B2GP-PLYP-D3(BJ)": 10.22, "CCSD(T)": 10.33}, {"member": "TiF4 (X = F)", "ωB97M-V": 14.38, "PBE0-D3(BJ)": 14.31, "r²SCAN-D4": 14.32, "B2GP-PLYP-D3(BJ)": 14.41, "CCSD(T)": 14.47}, {"member": "TiF3Cl (X = Cl)", "ωB97M-V": 12.06, "PBE0-D3(BJ)": 12.04, "r²SCAN-D4": 12.06, "B2GP-PLYP-D3(BJ)": 12.04, "CCSD(T)": 12.1}, {"member": "TiF3(NH2) (X = NH2, amido)", "ωB97M-V": 10.13, "PBE0-D3(BJ)": 10.04, "r²SCAN-D4": 9.96, "B2GP-PLYP-D3(BJ)": 10.1, "CCSD(T)": 10.18}, {"member": "TiF3(NMe2) (X = NMe2, dimethylamido)", "ωB97M-V": 8.79, "PBE0-D3(BJ)": 8.68, "r²SCAN-D4": 8.59, "B2GP-PLYP-D3(BJ)": 8.88, "CCSD(T)": 8.97}, {"member": "TiF3(OH) (X = OH, hydroxo)", "ωB97M-V": 12.06, "PBE0-D3(BJ)": 11.98, "r²SCAN-D4": 11.94, "B2GP-PLYP-D3(BJ)": 12.09, "CCSD(T)": 12.16}], "agreement": {"margin": 0.05, "all methods": {"on_each_member's_sign": {"agree": 9, "disagree": 0}, "on_each_pair's_order": {"agree": 34, "disagree": 1, "too_close_to_tell": 1}}, "PBE0-D3(BJ) against ωB97M-V": {"on_each_member's_sign": {"agree": 9, "disagree": 0}, "on_each_pair's_order": {"agree": 34, "disagree": 0, "too_close_to_tell": 2}, "mean_difference": -0.0611, "mean_absolute_difference_as_percent_of_the_mean_size": 0.7, "mean_absolute_difference_in_changes_between_members_as_percent_of_their_mean_size": 2.8}, "r²SCAN-D4 against ωB97M-V": {"on_each_member's_sign": {"agree": 9, "disagree": 0}, "on_each_pair's_order": {"agree": 34, "disagree": 0, "too_close_to_tell": 2}, "mean_difference": -0.0878, "mean_absolute_difference_as_percent_of_the_mean_size": 1.7, "mean_absolute_difference_in_changes_between_members_as_percent_of_their_mean_size": 10.0}, "B2GP-PLYP-D3(BJ) against ωB97M-V": {"on_each_member's_sign": {"agree": 9, "disagree": 0}, "on_each_pair's_order": {"agree": 34, "disagree": 0, "too_close_to_tell": 2}, "mean_difference": 0.0278, "mean_absolute_difference_as_percent_of_the_mean_size": 0.6, "mean_absolute_difference_in_changes_between_members_as_percent_of_their_mean_size": 3.5}, "CCSD(T) against ωB97M-V": {"on_each_member's_sign": {"agree": 7, "disagree": 0}, "on_each_pair's_order": {"agree": 20, "disagree": 0, "too_close_to_tell": 1}, "mean_difference": 0.0929, "mean_absolute_difference_as_percent_of_the_mean_size": 0.8, "mean_absolute_difference_in_changes_between_members_as_percent_of_their_mean_size": 3.3}}}, {"quantity": "the adiabatic electron affinity, in eV", "methods_and_checks": ["Single points in PySCF, in a triple-zeta basis with diffuse functions (quadruple zeta for CCSD(T)), on ωB97X-D3(BJ) structures, with a shared spin–orbit shift and, unless the value is vertical, zero-point energy. A member may never have been made. Each ion has the lowest form that any start reached. Other isomers weren't searched for, and may lie lower. The check that follows covers only the members that are marked as within it. On 36 measured adiabatic electron affinities of transition metals' compounds (mostly oxides and carbonyls, with only two halides), ωB97M-V is off by a mean of 0.20 eV (9.8%), which passes the limit of 12% that was set beforehand, as do its trends."], "members": [{"member": "TiCpF3 (X = Cp)", "ωB97M-V": 1.37, "PBE0-D3(BJ)": 1.17, "r²SCAN-D4": 0.86, "B2GP-PLYP-D3(BJ)": 1.13}, {"member": "Ti(MeCp)F3 (X = MeCp, methylcyclopentadienyl)", "ωB97M-V": 1.32, "PBE0-D3(BJ)": 1.12, "r²SCAN-D4": 0.81, "B2GP-PLYP-D3(BJ)": 1.07}, {"member": "TiHF3 (X = H)", "ωB97M-V": 1.69, "PBE0-D3(BJ)": 1.55, "r²SCAN-D4": 1.22, "B2GP-PLYP-D3(BJ)": 1.57, "CCSD(T)": 1.58}, {"member": "TiMeF3 (X = Me)", "ωB97M-V": 1.38, "PBE0-D3(BJ)": 1.21, "r²SCAN-D4": 0.86, "B2GP-PLYP-D3(BJ)": 1.25, "CCSD(T)": 1.28}, {"member": "TiF4 (X = F)", "ωB97M-V": 1.76, "PBE0-D3(BJ)": 1.57, "r²SCAN-D4": 1.15, "B2GP-PLYP-D3(BJ)": 1.63, "CCSD(T)": 1.65}, {"member": "TiF3Cl (X = Cl)", "ωB97M-V": 2.22, "PBE0-D3(BJ)": 2.0, "r²SCAN-D4": 1.58, "B2GP-PLYP-D3(BJ)": 2.03, "CCSD(T)": 2.05}, {"member": "TiF3(NH2) (X = NH2, amido)", "ωB97M-V": 1.29, "PBE0-D3(BJ)": 1.1, "r²SCAN-D4": 0.7, "B2GP-PLYP-D3(BJ)": 1.14, "CCSD(T)": 1.17}, {"member": "TiF3(NMe2) (X = NMe2, dimethylamido)", "ωB97M-V": 1.24, "PBE0-D3(BJ)": 1.05, "r²SCAN-D4": 0.67, "B2GP-PLYP-D3(BJ)": 1.01, "CCSD(T)": 1.05}, {"member": "TiF3(OH) (X = OH, hydroxo)", "ωB97M-V": 1.37, "PBE0-D3(BJ)": 1.18, "r²SCAN-D4": 0.8, "B2GP-PLYP-D3(BJ)": 1.22, "CCSD(T)": 1.25}], "agreement": {"margin": 0.05, "all methods": {"on_each_member's_sign": {"agree": 9, "disagree": 0}, "on_each_pair's_order": {"agree": 26, "disagree": 3, "too_close_to_tell": 7}}, "PBE0-D3(BJ) against ωB97M-V": {"on_each_member's_sign": {"agree": 9, "disagree": 0}, "on_each_pair's_order": {"agree": 28, "disagree": 0, "too_close_to_tell": 8}, "mean_difference": -0.188, "mean_absolute_difference_as_percent_of_the_mean_size": 12.4, "mean_absolute_difference_in_changes_between_members_as_percent_of_their_mean_size": 7.1}, "r²SCAN-D4 against ωB97M-V": {"on_each_member's_sign": {"agree": 9, "disagree": 0}, "on_each_pair's_order": {"agree": 27, "disagree": 1, "too_close_to_tell": 8}, "mean_difference": -0.554, "mean_absolute_difference_as_percent_of_the_mean_size": 36.6, "mean_absolute_difference_in_changes_between_members_as_percent_of_their_mean_size": 19.6}, "B2GP-PLYP-D3(BJ) against ωB97M-V": {"on_each_member's_sign": {"agree": 9, "disagree": 0}, "on_each_pair's_order": {"agree": 28, "disagree": 0, "too_close_to_tell": 8}, "mean_difference": -0.177, "mean_absolute_difference_as_percent_of_the_mean_size": 11.7, "mean_absolute_difference_in_changes_between_members_as_percent_of_their_mean_size": 17.9}, "CCSD(T) against ωB97M-V": {"on_each_member's_sign": {"agree": 7, "disagree": 0}, "on_each_pair's_order": {"agree": 19, "disagree": 0, "too_close_to_tell": 2}, "mean_difference": -0.131, "mean_absolute_difference_as_percent_of_the_mean_size": 8.4, "mean_absolute_difference_in_changes_between_members_as_percent_of_their_mean_size": 9.5}}}, {"quantity": "the peak of the total cross section for ionisation by electrons, in Å²", "methods_and_checks": ["The binary-encounter-Bethe (BEB) model, on PySCF's Hartree–Fock orbitals with its threshold moved to DFT's ionisation energy, or on G₀W₀'s levels from ωB97X-D3(BJ). Both have core potentials beyond Ne. On 1 measured peak cross section of a transition metal's compound, BEB on Hartree–Fock's levels is off by 0.30 Å² (2.0%), but that is too few to judge."], "members": [{"member": "TiCpF3 (X = Cp)", "BEB on Hartree–Fock's levels": 14.9, "BEB on G₀W₀'s levels": 17.5}, {"member": "Ti(MeCp)F3 (X = MeCp, methylcyclopentadienyl)", "BEB on Hartree–Fock's levels": 17.1, "BEB on G₀W₀'s levels": 20.3}, {"member": "TiHF3 (X = H)", "BEB on Hartree–Fock's levels": 5.91, "BEB on G₀W₀'s levels": 7.09}, {"member": "TiMeF3 (X = Me)", "BEB on Hartree–Fock's levels": 8.2, "BEB on G₀W₀'s levels": 9.69}, {"member": "TiF4 (X = F)", "BEB on Hartree–Fock's levels": 6.53, "BEB on G₀W₀'s levels": 7.68}, {"member": "TiF3Cl (X = Cl)", "BEB on Hartree–Fock's levels": 8.16, "BEB on G₀W₀'s levels": 9.59}, {"member": "TiF3(NH2) (X = NH2, amido)", "BEB on Hartree–Fock's levels": 7.81, "BEB on G₀W₀'s levels": 9.38}, {"member": "TiF3(NMe2) (X = NMe2, dimethylamido)", "BEB on Hartree–Fock's levels": 12.4, "BEB on G₀W₀'s levels": 14.6}, {"member": "TiF3(OH) (X = OH, hydroxo)", "BEB on Hartree–Fock's levels": 7.1, "BEB on G₀W₀'s levels": 8.62}], "agreement": {"BEB on G₀W₀'s levels against BEB on Hartree–Fock's levels": {"on_each_member's_sign": {"agree": 9, "disagree": 0}, "on_each_pair's_order": {"agree": 36, "disagree": 0}, "mean_difference": 1.82, "mean_absolute_difference_as_percent_of_the_mean_size": 18.5, "mean_absolute_difference_in_changes_between_members_as_percent_of_their_mean_size": 17.4}}}, {"quantity": "the mean static electronic polarisability, in Å³", "methods_and_checks": ["ωB97M-V without its VV10 term, in PySCF, with all electrons in x2c-TZVPPall and diffuse functions. The polarisability is the electronic part alone, from the dipole in small static fields. The check that follows covers only the members that are marked as within it. On 16 measured polarisabilities (of hydrides, halides, three metallocenes and OsO4), ωB97M-V is off by a mean of 0.31 Å³ (3.6%), which passes the limit of 6% that was set beforehand, as do its trends."], "members": [{"member": "TiCpF3 (X = Cp)", "ωB97M-V": 12.4}, {"member": "Ti(MeCp)F3 (X = MeCp, methylcyclopentadienyl)", "ωB97M-V": 14.3}, {"member": "TiHF3 (X = H)", "ωB97M-V": 5.3}, {"member": "TiMeF3 (X = Me)", "ωB97M-V": 7.15}, {"member": "TiF4 (X = F)", "ωB97M-V": 4.89}, {"member": "TiF3Cl (X = Cl)", "ωB97M-V": 7.1}, {"member": "TiF3(NH2) (X = NH2, amido)", "ωB97M-V": 6.47}, {"member": "TiF3(NMe2) (X = NMe2, dimethylamido)", "ωB97M-V": 10.3}, {"member": "TiF3(OH) (X = OH, hydroxo)", "ωB97M-V": 5.64}]}]}